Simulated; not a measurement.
{"formula": "Fe2TeS3", "space_group": "Pm", "property": "magnetic ground state among collinear orders", "method": {"name": "r²SCAN", "program": "dft", "known_error": "On metals of V to Ni other than oxides and halides in our tests, it told rightly whether a magnet has a net moment or is an antiferromagnet in 82 of 96, made strong magnets' net moments 14% too large on average, and gave moments to 13 of 22 that have no magnetic order. Its competing phases and elements may have used any of our builds. Put on one zero, their energies agreed within 0.13 meV per atom in nine of ten, but about one magnetic run in fifty ended in another state."}, "notes": ["The moments are spins alone, and a site's is that within a sphere whose radius is about 0.4 of its atom's shortest bond.", "A label such as Fe1 counts that element's sites, in the structure's order.", "The values with spin–orbit coupling rest on a further run, with no atom moved and the spins started along c. All the others leave it out.", "The polarisation is averaged over about 0.1 eV.", "Moments that are too large can reverse the polarisation's sign, as they do in iron.", "In our tests r²SCAN made most magnetic metals' net moments too large, a few by over half. A weak moment can be several times too large, and even a large one may not be real.", "Without a U, r²SCAN can turn an insulating sulfide or selenide with moments into a metal, as r²SCAN did GaV₄S₈ in our tests, though most such metals had no gap in HSE06 either."], "caution": "Some of these results are doubtful; see the notes after them.", "structure": {"cell": {"a": 5.37, "b": 3.435, "c": 6.37, "beta": 102.45}, "sites": [["Fe", "1a", 0, 0, 0], ["Fe", "1b", 0.4374, 0.5, 0.5513], ["Te", "1a", 0.767, 0, 0.3899], ["S", "1a", 0.1687, 0, 0.661], ["S", "1b", 0.2548, 0.5, 0.1836], ["S", "1b", 0.7105, 0.5, 0.875]], "relaxed_in": "r²SCAN", "starting_structure": "a calculated one from the Open Quantum Materials Database"}, "values": {"magnetic_order": "ferrimagnetic", "kind_of_order_is_decided_in_this_method": true, "net_moment_μB_per_formula_unit": 0.18, "magnetisation_T": 0.018, "site_moments_μB": {"Fe1": 3.34, "Fe2": -3.23, "S1": -0.04, "S2": 0.05, "S3": 0.04}, "spin_polarisation_at_fermi_level_percent": 1, "with_spin_orbit": {"sizes_of_spin_moments_μB": {"Fe": {"from": 3.22, "to": 3.34}}, "net_spin_moment_μB_per_formula_unit": 0.19}, "without_it_on_the_same_k_points": {"sizes_of_spin_moments_μB": {"Fe": {"from": 3.23, "to": 3.34}}, "net_spin_moment_μB_per_formula_unit": 0.19}, "list_of_orders": [{"order": "the ground state's order (spins opposed in none of the Fe1–Fe1 pairs at 3.43 Å, all of the Fe1–Fe2 pairs at 4.06 Å, all at 4.15 Å, all at 4.42 Å and all at 5.38 Å)", "energy_meV_per_magnetic_atom": -212}, {"order": "spins opposed in none of the Fe1–Fe1 pairs at 3.43 Å, all of the Fe1–Fe2 pairs at 4.06 Å, all at 4.15 Å, none at 4.42 Å and none at 5.38 Å", "energy_meV_per_magnetic_atom": -139}, {"order": "spins opposed in none of the Fe1–Fe1 pairs at 3.43 Å, all of the Fe1–Fe2 pairs at 4.06 Å, none at 4.15 Å, none at 4.42 Å and all at 5.38 Å", "energy_meV_per_magnetic_atom": -81}, {"order": "spins opposed in all of the Fe1–Fe1 pairs at 3.43 Å, half of the Fe1–Fe2 pairs at 4.06 Å, half at 4.15 Å, half at 4.42 Å and half at 5.38 Å", "energy_meV_per_magnetic_atom": -55}, {"order": "parallel spins", "energy_meV_per_magnetic_atom": 0}]}, "ground_state": {"method": "r²SCAN", "program": "dft", "energy_above_hull_meV_per_atom": 156}, "notes_on_the_results": {"notes": ["By their coarse meshes of k-points, the list's energies can be several meV off.", "Spins are parallel out to 3.43 Å, and opposed in all of the Fe1–Fe2 pairs at 4.06 Å and in all at 4.15 Å.", "This is the lowest state found from 19 collinear starts. The list's distances and energies, per Fe, are from rougher runs with fewer k-points, on one structure close to the final one. With the two compared states relaxed and with the full k-points, this state lies 188 meV per Fe below parallel spins. The list leaves out further states, from −41 up."]}}